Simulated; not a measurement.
{"formula": "BaMnGa2Ge", "space_group": "P4/mmm", "property": "orbital make-up of the electronic states", "method": {"name": "r²SCAN, with Löwdin's projections of the states", "program": "our DFT code", "known_error": "In our tests on 61 crystals, our DFT code and VASP agreed within 0.05 eV on a centre and 1 point on a share nine times in ten, but another choice of orbitals often changes a share by 10 to 60% of itself, and typically moves a centre by 0.1 eV, or by 0.3 for an early metal's d and 0.7 for a metal's p."}, "notes": ["Our DFT code projects the states on free atoms' orbitals, made orthogonal by Löwdin's method, and our own script averages over energy, so counts and shares are approximate.", "A shell's centre is the mean energy of the middle 80% of its filled states, over all its element's atoms, and its marks are the means around their 10% and 90% points. Its count includes its share of the bonds, so a formally empty shell has one too.", "Energies are from the Fermi level, and states are counted down to −12 eV, or −17 for Ba 5p, Ga 4s, Ga 4p, Ge 4s and Ge 4p. A shell may have gaps between its marks, so its centre is a mean and needn't be a level. Weight in a distant band can pull a mark far out, and the centre too.", "Densities of states are of both spins, and are converged to about 5%, except beside narrow peaks and in dips. Those at the Fermi level are averaged over about 0.1 eV, so beside a steep edge they take in its tail.", "The rest of the states lies in shells that aren't named, such as most elements' outer s, or in no orbital, as between the atoms. Most metals' empty p shells aren't projected on, so their neighbours' counts and shares take in part of that weight.", "The empty d shell of Ba is projected on for the shares, and not for the counts.", "The d shell of Ba is wide enough to take in part of the neighbours' states, so its weight at the Fermi level can be too high.", "These states are calculated without spin–orbit coupling, which would split Ba 5p.", "The remaining notes are on the crystal's structure and ground state.", "r²SCAN can give a metal moments that are too large, or that the real one lacks, and can choose the wrong order."], "values": {"filled_shells": {"Ba 5p": {"electrons_per_atom": 5.9, "centre_eV": -13.74, "lower_mark_eV": -13.9, "upper_mark_eV": -12.4}, "Mn 3d": {"electrons_per_atom": 5.9, "centre_eV": -2.66, "lower_mark_eV": -4.1, "upper_mark_eV": -1.2}, "Ga 4s": {"electrons_per_atom": 1.4, "centre_eV": -6.23, "lower_mark_eV": -7.9, "upper_mark_eV": -3.9}, "Ga 4p": {"electrons_per_atom": 2.2, "centre_eV": -2.71, "lower_mark_eV": -8.6, "upper_mark_eV": -0.8}, "Ge 4s": {"electrons_per_atom": 1.6, "centre_eV": -8.58, "lower_mark_eV": -9.7, "upper_mark_eV": -6.0}, "Ge 4p": {"electrons_per_atom": 3.0, "centre_eV": -2.7, "lower_mark_eV": -6.1, "upper_mark_eV": -0.9}}, "states_at_the_fermi_level_per_eV_per_atom": 0.32, "mean_states_per_eV_per_atom_in_ranges_from_the_fermi_level": {"−1.5 to 0 eV": 0.38, "−0.3 to 0 eV": 0.43, "0 to 0.3 eV": 0.28, "0 to 1.5 eV": 0.61}, "shares_at_the_fermi_level_percent": {"Ba 5d": 28, "Ga 4p": 23, "Mn 3d": 23, "Ge 4p": 21, "Ga 4s": 2, "the rest": 3}, "states_at_the_fermi_level_per_eV_per_atom_of_its_element": {"Ba 5d": 0.44, "Mn 3d": 0.36, "Ga 4s": 0.019, "Ga 4p": 0.18, "Ge 4s": 0.006, "Ge 4p": 0.33}}, "structure": {"cell": {"a": 4.819, "c": 4.758}, "sites": [["Ba", "1a", 0, 0, 0], ["Mn", "1d", 0.5, 0.5, 0.5], ["Ga", "2e", 0, 0.5, 0.5], ["Ge", "1c", 0.5, 0.5, 0]], "relaxed_in": "r²SCAN", "starting_structure": "a calculated one from the Alexandria database"}, "ground_state": {"method": "r²SCAN", "program": "our DFT code", "energy_above_hull_meV_per_atom": 161, "magnetic_order": "antiferromagnetic"}, "notes_on_the_results": {"notes": ["Within 1.5 eV of the Fermi level the density of states, per eV and atom and averaged over about 0.1 eV, is highest (0.93) at +1.40 eV. Within 1.5 eV of the Fermi level it is lowest (0.072) at −0.65 eV."]}, "run_times": {"this_property": ["Our DFT code, r²SCAN single point with density of states, 2 runs (10 atoms, 8×8×8 k-mesh, 14×14×14 k-mesh for the density of states, spin-polarised): 63 to 67 s each on 16 vCPUs (AMD EPYC).", "Of these, the runs added for the analysis of the shells (methods run: r²SCAN) used 17 vCPU-minutes.", "Of these, the runs added for the analysis of the Fermi level (methods run: r²SCAN) used 18 vCPU-minutes.", "A calculation may also rest on runs that weren't added for it."]}}